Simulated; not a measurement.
{"step": "SiCl3* → SiCl2* + Cl*", "covered_by": "Si*, 14 in the cell, or 13.4 a nm²", "face": "δ-Ni₂Si(100)", "about": "Part of a network of reactions for the thermal atomic layer deposition of Ni2Si on itself. The slab was cut from the crystal at rev-vdW-DF2's lattice (a = 5.016, b = 3.715, c = 7.040 Å), and is 6.9 Å thick, with its lowest 44% of atoms held and Ni outermost. In rev-vdW-DF2 it had the lowest surface energy, by only 1 to 3%, of 57 endings of 9 low-index faces that aren't polar, each in its smallest cell, at chemical potentials midway between those of the film's equilibria with its two neighbouring solids. In rev-vdW-DF2's tests of this slab with Cl, CO and an adatom, a finer k-mesh than the energies' moved an energy of adsorption by up to 0.007 eV (0.5%), a wider cell (where the site was the same) by 0.009 eV (0.7%), and more held layers by 0.07 eV (5.0%), where the percentages are of those energies' mean size. The film is taken to be this form of the crystal, though it may grow in another, or be amorphous.", "method": "Plane-wave PAW DFT in our DFT code. rev-vdW-DF2 made the structures and vibrations, from starts that learned potentials proposed, and r²SCAN+rVV10, optB88-vdW and RPBE are single points on those structures. optB88-vdW is close kin to rev-vdW-DF2, so their agreement shows little. RPBE has no dispersion, so it binds large fragments too weakly, to the slab and to each other. A star marks what is adsorbed. Energies are electronic, with no zero-point energy unless they say so. PET-MAD ran with D3 dispersion. The slab is Ni48Si24, with its lowest 32 atoms held, in a cell of 1.05 nm² by 25 Å, with a dipole correction. Its k-mesh is 2×2 shifted for structures and 3×3 for energies, which are extrapolated from a Gaussian smearing of 0.2 eV. Each energy had a search for lower electronic states. rev-vdW-DF2's also tested for a magnet, and the other methods have spin only where it found one. In a bond or a structure the slab's atoms are marked (s) and the layer's (l), and z is from the slab's highest atom under the layer alone. Atoms count as bonded within 1.22 times the sum of their covalent radii plus 0.1 Å, and hollows of different stacking aren't told apart. Wavenumbers are with the slab held still, so by the reduced mass the stretch of a bond to one of its atoms is too low, by up to about half where that atom is much the lighter. The layer is held still too, so the stretch of a heavy atom's bond to one of its light atoms can be several times too low. The layer serves as the surface. Its atoms stay near their places in the lowest arrangement found in which all touch the slab, and none of the slab's moves by over about 1.8 Å. Each energy is taken against that layer alone. Whatever the equation names is added to the whole layer. Whether such a layer would form, or last at a process's temperature, isn't tested here. Each reactant and product is at its lowest found, in a cell of its own with the whole layer.", "the_layer_alone_in_rev-vdW-DF2": {"copies_by_their_bonds": {"Si to 2 Ni": 4, "Si to 3 Ni and 2 Si": 4, "Si to 2 Ni and 1 Si": 2, "Si to 3 Ni and 1 Si": 2, "Si to 1 Ni": 2}, "contacts_of_bonding_length_between_copies": {"Si–Si": 18}}, "search": "The learned potential PET-MAD began 18 scans and 40 guesses with the bonds half made, and refined the lowest. DFT tried 2 of its lowest paths, and a lower one may exist. Moves between sites are taken to be faster than the step.", "known_errors": ["Against 15 barriers of small molecules on Ru, Rh, Ir and NiAl, derived from measurements (three are those of functionals that match molecular beams, one of them RPBE), the mean absolute error was 0.41 eV (46% of the mean size) in rev-vdW-DF2, 0.50 (55%) in r²SCAN+rVV10, 0.35 (39%) in optB88-vdW and 0.16 (18%) in RPBE. On average rev-vdW-DF2 put the 7 from the gas 0.56 eV (77%) too low, the 5 splittings on the surface 0.29 eV (31%) too low and the 3 recombinations 0.28 eV (22%) too high. In rev-vdW-DF2, 29 differences between them of over 0.2 eV (0.87 on average) were 58% off, and 86% had the right sign. So rev-vdW-DF2 missed our pass mark (0.2 eV and 25%, with differences under 50% off and 85% right in sign). RPBE met it. Trends between faces are barely tested. No measured case had a halogen, a precursor or a large ligand, or was on Mo or a silicide.", "That check is of clean faces. Among spectators only two values were checked, water's binding among O on Ru and CO's barrier to burning among O on Rh (with 0.44 of a layer, against the measured 0.5), and the mean absolute error was 0.18 eV (20% of the mean size) in rev-vdW-DF2, 0.33 (37%) in r²SCAN+rVV10, 0.18 (21%) in optB88-vdW and 0.27 (30%) in RPBE. These are too few for a pass.", "A lower arrangement may exist. A fragment that is no step's reactant has seldom had such a start.", "Of 161 random states and tops on covered faces, a search twice as long from another seed found one lower by over 0.1 eV for 29 (18%), by 1.12 eV at most, and only a higher one for 25. It found one for 1 of the 2 that had none.", "In 14 random cases with no spin in the narrower cells, VASP's r²SCAN+rVV10 gave the saddles' heights over their two ends within 0.008 eV of this program's on average (1.0% of their mean size), and 0.04 eV at worst."], "outcome": "The top is a saddle that was converged on DFT's forces, with a negative curvature along its mode. DFT relaxations from its two sides gave the structures before and after it. Those could stop at 0.05 eV/Å, so either may be a shelf and no true minimum.", "top_above_the_reactants_eV": {"covered": {"rev-vdW-DF2": 0.58, "r²SCAN+rVV10": 0.73, "optB88-vdW": 0.64, "RPBE": 0.82, "range": "0.24 eV, 35% of their mean size (0.15 eV without RPBE)"}, "clean": {"rev-vdW-DF2": 0.22, "r²SCAN+rVV10": 0.11, "optB88-vdW": 0.37, "RPBE": 0.39}}, "top_above_the_products_eV": {"covered": {"rev-vdW-DF2": 1.26, "r²SCAN+rVV10": 1.76, "optB88-vdW": 1.26, "RPBE": 1.29, "range": "0.50 eV, 36% of their mean size (0.50 eV without RPBE)"}, "clean": {"rev-vdW-DF2": 0.44, "r²SCAN+rVV10": 0.43, "optB88-vdW": 0.44, "RPBE": 0.42}}, "reaction_energy_eV": {"covered": {"rev-vdW-DF2": -0.69, "r²SCAN+rVV10": -1.03, "optB88-vdW": -0.62, "RPBE": -0.47, "range": "0.56 eV, 80% of their mean size (0.41 eV without RPBE)", "signs": "agree"}, "clean": {"rev-vdW-DF2": -0.22, "r²SCAN+rVV10": -0.31, "optB88-vdW": -0.08, "RPBE": -0.03}}, "rise_of_the_top_from_the_clean_face_eV": {"rev-vdW-DF2": 0.8, "r²SCAN+rVV10": 0.99, "optB88-vdW": 0.69, "RPBE": 0.74, "range": "0.30 eV, 37% of their mean size (0.30 eV without RPBE)", "signs": "agree"}, "rates": {"about": "By transition-state theory, at kT/h over the highest in free energy of the top and the two sides, with no tunnelling, diffusion or count of equivalent paths. Where two fragments meet, a constant is per site, and is to be multiplied by both coverages. The adsorbate's atoms vibrate harmonically on a rigid slab, with imaginary modes and those under 50 cm⁻¹ raised to that, which understates the entropy of what is loosely bound. They leave out the layer's own vibrations and the entropy of its arrangements.", "°C": [200, 300, 400], "forward": {"rev-vdW-DF2_zero_point_change_to_the_top_eV": -0.02, "rev-vdW-DF2_prefactor_over_the_top_at_300_°C_per_s": "1.6e+12", "log10_rate_constant_per_s": {"rev-vdW-DF2": [6.3, 7.3, 8.1], "r²SCAN+rVV10": [4.6, 6.0, 6.9], "optB88-vdW": [5.6, 6.8, 7.6], "RPBE": [3.7, 5.2, 6.2], "range": [2.6, 2.1, 1.9], "range_without_RPBE": [1.7, 1.3, 1.2]}}, "backward": {"rev-vdW-DF2_zero_point_change_to_the_top_eV": -0.02, "rev-vdW-DF2_prefactor_over_the_top_at_300_°C_per_s": "2.7e+12", "log10_rate_constant_per_s": {"rev-vdW-DF2": [-0.9, 1.5, 3.1], "r²SCAN+rVV10": [-6.2, -2.9, -0.6], "optB88-vdW": [-0.9, 1.5, 3.1], "RPBE": [-1.2, 1.2, 2.9], "range": [5.3, 4.4, 3.7], "range_without_RPBE": [5.3, 4.4, 3.7]}}}, "in_rev-vdW-DF2": {"apart": {"SiCl3*": "Si to 1 Si", "Cl*": "Cl to 1 Si", "SiCl2*": "Si to 2 Si"}, "along_the_path": {"before": {"eV_against_the_top_on_the_structures_mesh": -0.25, "parting_Si2–Cl3_Å": 2.06, "bonded": "Si to 1 Si"}, "top": {"eV_against_the_top_on_the_structures_mesh": 0.0, "parting_Si2–Cl3_Å": 2.29, "bonded": "Si to 2 Si; Cl to 1 Si"}, "after": {"eV_against_the_top_on_the_structures_mesh": -0.45, "parting_Si2–Cl3_Å": 3.64, "bonded": "Si to 2 Si; Cl to 1 Si"}}, "at_the_top": {"bonds_to_the_slab_Å": {"Si2–Si(l)": [2.42, 2.64], "Cl3–Si(l)": [2.6]}, "own_bonds_Å": {"Cl1–Si2": 2.09, "Si2–Cl3": 2.29, "Si2–Cl4": 2.08}, "bader_charge_e": -0.4, "bader_charges_e": {"Cl1": -0.72, "Si2": 1.7, "Cl3": -0.66, "Cl4": -0.72}, "work_function_eV": {"the_layer_alone": 4.92, "with_it": 5.15}, "wavenumbers_cm-1": "33 48 65 98 104 129 148 176 228 310 456 507", "structure_Å": "Cl1 0.00 0.00 4.52; Si2 0.99 1.06 3.01; Cl3 -0.20 2.98 3.37; Cl4 2.85 1.62 3.76; Si(l) 1.43 -0.76 1.48; Si(l) 1.27 2.02 0.57; Si(l) -1.95 2.48 1.51"}}, "doubts": ["Some of these results are doubtful; see the notes after them."], "notes_on_the_results": {"doubts": ["SiCl3* moves an atom of the slab or the layer by 0.79 Å, so it doesn't simply lie on the face as that was cut.", "Cl* moves an atom of the slab or the layer by 0.79 Å, so it doesn't simply lie on the face as that was cut.", "SiCl2* moves an atom of the slab or the layer by 1.4 Å, so it doesn't simply lie on the face as that was cut.", "On a rigid slab the saddle has no imaginary mode, so its lowest one is left out of the rates.", "The top moves an atom of the slab or the layer by 0.81 Å, so it doesn't simply lie on the face as that was cut."]}, "run_times": ["a search for a fragment's layers with the learned potential PET-MAD (97 atoms): 3,870 s on 16 vCPUs (AMD EPYC).", "anneals by molecular dynamics, and relaxations with a learned potential, and not DFT (86 atoms): 100 s on one shared H100.", "relaxations with a learned potential, and not DFT (86 atoms): 1 s on one shared H100.", "rev-vdW-DF2 relaxation of a slab in our DFT code, 5 runs (86 atoms): 56 to 94 s each on 16 vCPUs (AMD EPYC).", "rev-vdW-DF2 single point on a slab in our DFT code, with a search for lower electronic states, 4 runs (86 to 90 atoms): 45 to 583 s each on 16 vCPUs (AMD EPYC, Intel Xeon).", "a search for a fragment's poses with the learned potential PET-MAD (90 atoms): 808 s on 16 vCPUs (AMD EPYC).", "a search for a step's saddles with the learned potential PET-MAD (90 atoms): 2,042 s on 16 vCPUs (AMD EPYC).", "rev-vdW-DF2 search for a saddle and its ends in our DFT code, with the learned potential PET-MAD choosing the steps (90 atoms): 794 s on 16 vCPUs (Intel Xeon).", "r²SCAN+rVV10 single point on a slab in our DFT code, with a search for lower electronic states, 2 runs (86 to 90 atoms): 115 to 434 s each on 16 vCPUs (AMD EPYC, Intel Xeon).", "optB88-vdW single point on a slab in our DFT code, with a search for lower electronic states, 2 runs (86 to 90 atoms): 66 to 168 s each on 16 vCPUs (Intel Xeon).", "RPBE single point on a slab in our DFT code, with a search for lower electronic states, 2 runs (86 to 90 atoms): 46 to 58 s each on 16 vCPUs (AMD EPYC).", "rev-vdW-DF2 force constants of an adsorbate by finite differences in our DFT code (90 atoms): 499 s on 16 vCPUs (Intel Xeon)."]}